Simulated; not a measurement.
{"series": "A molecule breaks one of a surface atom's bonds (the etchant: I₂; the proton's relay: none; the surface: Ge(100)-(2×1), with one H on each dimer atom; the site: 1; the atom's end groups at first: I; the kind of bond: one to the solid; the earlier steps' gas: HI)", "what_changes": "the number of earlier steps on that atom, and where an atom has unlike bonds the one that breaks", "about": "These values are gathered from the members' own records, and the series may have further members that aren't given here. A pair of members is compared in the methods that have both. The methods disagree on it if two put it in opposite orders, each by more than any stated margin, and it's otherwise too close to tell if one is within that margin. Signs are counted likewise. A percentage is null where the mean size is within the margin. Agreement between methods doesn't show that they're right.", "quantities": [{"quantity": "the barrier from the lowest earlier minimum on the surface to the saddle, in eV"}, {"quantity": "the largest rise on the whole way from the reactants to the products, any desorption included, in eV"}, {"quantity": "the saddle's energy from the gas, in eV"}, {"quantity": "the adsorption energy, in eV", "methods_and_checks": ["Plane-wave PAW DFT on slabs in VASP 6.6.1, with no zero-point terms. A learned potential proposed the structures, r²SCAN+rVV10 converged them, and any other method is a single point on those. Where 17 saddles from the same search were set against experiments, mostly for small molecules on silicon and metals, r²SCAN+rVV10's energy from the gas was off by 0.38 eV on average (70% of their mean size), and too low in 16. Against seven measured activation energies of eliminations from silanes, halodisilanes and germanes in the gas, r²SCAN+rVV10 with zero-point terms was off by 0.18 eV on average (8%), and missed our mark on the changes between like reactions (0.28 eV off, or about 100% of their mean size). On those molecules ωB97M-V (7%) and CCSD(T) (5%) met our marks. The highest step of one atom's removal didn't predict the measured activation energies of eight whole etches of Si and SiO₂, and missed our mark. Three of those, all by halogens or their atoms, had a stage for which no path to a stable product was found, and the other five were off by 0.8 eV on average (about 80%). These checks, and any counts of repeated searches, are from calculations in our DFT code, another code. The quickest 26 of 28 steps that were searched afresh in both codes had the same sort of outcome, though in one a search found only a part of the path. Their r²SCAN+rVV10 barriers and other energies differed by a mean 0.018 eV (under 2%), and by at most 0.05 eV but for two reaction energies (0.13 and 0.28 eV), whose searches probably found different products. The other 2 weren't compared. RPBE has no dispersion term, so can put a state that dispersion binds, as it does a large adsorbed molecule, far too high. The methods' agreement is therefore also counted without it. A value “on a cluster” is a hybrid's on the slab, corrected to the named method on a cluster that is cut from it, and so isn't independent of that hybrid's."], "agreement": {"margin": 0.03, "all methods but RPBE and ωB97M-V on a cluster": {"on_each_pair's_order": {"agree": 1, "disagree": 0}}, "all methods": {"on_each_pair's_order": {"agree": 0, "disagree": 1}}, "HSE06-D3(BJ) against r²SCAN+rVV10": {"on_each_pair's_order": {"agree": 1, "disagree": 0}, "mean_difference": -0.15, "mean_absolute_difference_as_percent_of_the_mean_size": 26.8}, "rev-vdW-DF2 against r²SCAN+rVV10": {"on_each_pair's_order": {"agree": 1, "disagree": 0}, "mean_difference": -0.07, "mean_absolute_difference_as_percent_of_the_mean_size": 12.5}, "RPBE against r²SCAN+rVV10": {"on_each_pair's_order": {"agree": 0, "disagree": 1}, "mean_difference": 0.58, "mean_absolute_difference_as_percent_of_the_mean_size": 103.6}}}]}